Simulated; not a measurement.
{"formula": "CaCu9Al4", "space_group": "I4/mcm", "property": "relaxed structure and formation energy", "method": {"name": "r²SCAN", "program": "dft", "known_error": "On alloys and other crystals with few anions or none in our tests, it missed measured formation enthalpies by 0.05 eV per atom and volumes by 1.5% on average. Its competing phases and elements may have used any of our builds. Put on one zero, their energies agreed within 0.13 meV per atom in nine of ten, but about one magnetic run in fifty ended in another state."}, "notes": ["A learned potential took the relaxation's first steps, and DFT finished it. No distortion of lower symmetry was looked for, except any that an order of spins or orbitals brings, so the crystal may be unstable against one.", "The hull is built from a list of measured and predicted phases of these elements, in the same method. Most of those were relaxed by a learned potential and then loosely by DFT, which in a few left the potential's cell as it was.", "In our tests the cohesive energies of 22 transition metals missed by 0.4 eV per atom on average, and a compound carries its elements' errors in proportion.", "The states at the Fermi level are averaged over about 0.1 eV.", "A label such as Cu1 counts that element's sites, in the structure's order.", "The formation energy is relative to fcc Ca, fcc Cu and fcc Al.", "Our list of phases has no other structure of this formula, so none was compared."], "structure": {"cell": {"a": 8.239, "c": 11.641}, "sites": [["Ca", "4a", 0, 0, 0.25], ["Cu", "4d", 0, 0.5, 0], ["Cu", "16k", 0.06, 0.2038, 0], ["Cu", "16l", 0.1143, 0.6143, 0.3219], ["Al", "16l", 0.1819, 0.6819, 0.121]], "relaxed_in": "r²SCAN", "before_relaxation": {"source": "a calculated one from the Alexandria database", "space_group": "I4/mcm", "cell": {"a": 8.334, "c": 11.736}, "sites": [["Ca", "4a", 0, 0, 0.25], ["Cu", "4d", 0, 0.5, 0], ["Cu", "16k", 0.0594, 0.2029, 0], ["Cu", "16l", 0.1157, 0.6157, 0.3214], ["Al", "16l", 0.1814, 0.6814, 0.1203]]}}, "values": {"formation_energy_eV_per_atom": -0.253, "energy_above_hull_meV_per_atom": 1, "cohesive_energy_eV_per_atom": 3.93, "band_gap_eV": 0.0, "states_at_fermi_level_per_eV_per_atom": 0.41, "unenhanced_sommerfeld_coefficient_mJ_per_K2_per_mol_of_atoms": 0.97, "density_g_per_cm3": 6.05, "volume_Å3_per_atom": 14.11, "magnetic_order": "none", "dimensions_of_bonding": 3, "is_polar": false, "nearest_neighbours_Å": {"Cu–Cu": 2.46, "Cu–Al": 2.47, "Ca–Al": 3.37}, "neighbours": {"Ca": "8 Al at 3.37 Å and 16 Cu (8 at 3.40 and 8 at 3.42 Å)", "Cu1": "8 Cu (4 at 2.46 and 4 at 2.49 Å) and 4 Al at 2.54 Å [icosahedron]", "Cu2": "6 Cu at 2.48 to 2.75 Å, 4 Al (2 at 2.56 and 2 at 2.62 Å) and 2 Ca at 3.40 Å", "Cu3": "6 Cu at 2.46 to 2.66 Å, 4 Al (2 at 2.47 and 2 at 2.59 Å) and 2 Ca at 3.42 Å", "Al": "9 Cu at 2.47 to 2.62 Å, 1 Al at 2.82 Å and 2 Ca at 3.37 Å"}, "lowest_mixture_of_other_formulas": [{"formula": "CaCu6Al5", "space_group": "Fddd", "share_of_atoms": 0.511, "formation_energy_eV_per_atom": -0.342, "structure_is_by_analogy": true}, {"formula": "Cu10Al3", "space_group": "P6_3/m", "share_of_atoms": 0.316, "formation_energy_eV_per_atom": -0.188, "structure_is_by_analogy": true}, {"formula": "CaCu5", "space_group": "P6/mmm", "share_of_atoms": 0.173, "formation_energy_eV_per_atom": -0.115, "structure_is_from": "the Materials Project"}], "energy_above_that_mixture_meV_per_atom": 1}, "notes_on_the_results": {"notes": ["The relaxed crystal is itself among the listed phases, one from Alexandria.", "No lower state came from starting with parallel spins."]}, "run_times": {"relaxation_and_ground_state": ["The learned potential PET-MAD, first guess at the structure, which DFT may not use (28 atoms): 16 s on 4 vCPUs (AMD EPYC).", "r²SCAN single point, 2 runs (28 atoms): 31 s (5×5×5 k-mesh, light settings) and 42 s (3×3×3 k-mesh, spin-polarised) on 4 vCPUs (Intel Xeon).", "r²SCAN single point, 3 runs (28 atoms): from 16 s (6×6×6 k-mesh) to 32 s (5×5×5 k-mesh, spin-polarised, light settings) on 16 vCPUs (Intel Xeon), summing to 72 s.", "r²SCAN relaxation, 2 runs (28 atoms): 9 s (5×5×5 k-mesh, 4 steps) and 14 s (6×6×6 k-mesh, 5 steps) on 16 vCPUs (AMD EPYC).", "r²SCAN single point with band energies (28 atoms, 5×5×5 k-mesh, bands at 59 k-points): 33 s on 16 vCPUs (Intel Xeon).", "Together these used 40 vCPU-minutes."]}}